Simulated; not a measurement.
{"formula": "RhAg2Zn3", "space_group": "Cmmm", "property": "optical response and colour of a metal", "method": {"name": "r²SCAN", "program": "dft", "known_error": "In our tests on 21 metals, its reflectance near 633 nm missed the measured one by 4 percentage points in the median, but by 19 to 28 in copper, TiN and AuAl₂, and in an earlier test by 38 in VN."}, "notes": ["The spectrum is that of independent particles, without local fields or spin–orbit coupling. The free electrons' damping isn't calculated, but taken as 0.1 eV. The transitions between bands are smeared by 0.1 eV, and their lifetimes, which would smooth peaks and dips, are left out.", "A reflectance is a flat surface's at normal incidence, and the colour is that of its mirror reflection in daylight. They and ε are means over polarisations. The film is free-standing and has that mean ε, and the sunlight is AM1.5G. The sphere is far smaller than the wavelength, and a value for a range is a mean over photon energy. The dip is the lowest clear local minimum from 390 to 750 nm, and its place is only rough.", "r²SCAN puts the filled d bands of Ag too high, so any transitions from them begin too low, in a true metal by some tenths of an eV.", "The lowest plasmon is taken as the first energy at which ε₁ rises through zero with an ε₂ under 2, or under 5 if that zero is sharp. The strongest peak of energy loss can lie far higher. Over 8 eV ε₁ often grazes zero, so the plasmon can be many eV wide, and another zero could have counted. Its energy hasn't been tested against measurement."], "values": {"unscreened_plasma_energy_of_free_electrons_eV": 6.08, "least_unscreened_plasma_energy_over_polarisations_eV": 5.39, "polarisation_of_plasmon_and_onset": "along c", "lowest_plasmon_eV": 11.17, "interband_onset_eV": null, "reflectance_percent": {"450 nm": 41, "550 nm": 57, "633 nm": 66, "650 nm": 68}, "permittivity_at_633_nm": {"ε1": -9.2, "ε2": 11}, "dip_in_reflectance": {"wavelength_nm": 440, "reflectance_percent": 41}, "interband_ε2": {"0.5 eV": 82, "0.75 eV": 39, "1 eV": 27, "1.25 eV": 20, "1.5 eV": 15, "2 eV": 10, "3 eV": 10, "5 eV": 5.9}, "plasmonic_quality_−ε1/ε2_at_633_nm": 0.84, "colour_CIELAB": {"L*": 80, "a*": 2, "b*": 15, "C*": 15}, "sunlight_absorbed_by_an_opaque_piece_percent": 32, "daylight_through_a_10_nm_film_percent": 39, "width_of_hyperbolic_range_eV": 0.0, "absorption_of_a_small_sphere_in_water_um2_per_um3": {"400 to 700 nm": 24, "700 to 1350 nm": 4.1}, "mean_interband_ε2_from_800_to_2500_nm": 31}, "structure": {"cell": {"a": 4.093, "b": 12.304, "c": 7.047}, "sites": [["Rh", "4i", 0, 0.3378, 0], ["Ag", "2a", 0, 0, 0], ["Ag", "2d", 0, 0, 0.5], ["Ag", "4j", 0, 0.3353, 0.5], ["Zn", "4l", 0, 0.5, 0.2389], ["Zn", "8n", 0, 0.1736, 0.2299]], "relaxed_in": "r²SCAN", "starting_structure": "a calculated one from the Alexandria database"}, "ground_state": {"method": "r²SCAN", "program": "dft", "energy_above_hull_meV_per_atom": 67, "magnetic_order": "none"}, "notes_on_the_results": {"notes": ["The free electrons' plasma energy is 6.08 eV (5.5 along a, 5.4 along b and 7.2 along c). The plasmon is given for light polarised along c, where the crystal conducts best. That polarisation's ε₁ first rises through zero at 8.56 eV, but with an ε₂ of 2.4 that is too damped to count as a plasmon. With such a loss a zero counts only if its width is under a fifth of its energy, and this one's width is 8.11 eV. The lowest zero that is sharp, or has little loss, is the plasmon at 11.17 eV.", "Up to 8 eV, the mean ε₂ of the transitions between bands has a local peak of 11 at 3.6 eV. For light polarised along c, the ε₂ of the transitions between bands is already over 1 at 0.3 eV, the lowest energy that is looked at, so no onset is given. A clear window, in which it stays under 1 just above the plasmon, is looked for only where the plasmon lies under 5 eV.", "At 633 nm, depending on the polarisation, it reflects 65% along a, 63% along b and 69% along c, a contrast of 6 points.", "Between 0.5 and 5 eV, a small sphere of it in water absorbs with its most prominent peak at 2.59 eV, where its cross-section for each volume is 32 μm² per μm³ and ε is −1.2 + 7.7i for the polarisation that absorbs most. By 5 eV that cross-section has risen further, to 83. The sphere's plasmon needs ε₁ near −3.5 and a small ε₂.", "From 2.72 eV to 3.60 eV, ε₁ is negative for one polarisation and positive for another. But to count as hyperbolic it has to be larger in size than ε₂ in both, and no such range is 0.05 eV wide. Within that stretch it comes nearest at 2.96 eV, where ε is 1.4 + 9.7i along a, 1.5 + 9.4i along b and −1.9 + 12i along c."]}, "run_times": {"this_property": ["r²SCAN single point with independent-particle optics (12 atoms, 324 k-points, 158 bands, k·p interpolation between the k-points): 5.8 min on 4 vCPUs (Intel Xeon)."]}}